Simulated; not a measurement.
{"formula": "C6H10O", "space_group": "P2_12_12_1", "property": "point defect", "of": {"defect": "H vacancy", "site_is_one_of": [["H", "4a", 0.0952, 0.1797, 0.0747], ["H", "4a", 0.0415, -0.0048, 0.7696], ["H", "4a", 0.0295, 0.9717, 0.5123], ["H", "4a", 0.1266, 0.8196, 0.9107], ["H", "4a", 0.1449, 0.1994, 0.9039], ["H", "4a", 0.2015, 0.3204, 0.1659], ["H", "4a", 0.1328, 0.0084, 0.2383], ["H", "4a", 0.2983, 0.4927, 0.0203], ["H", "4a", 0.239, 0.6941, 0.3034], ["H", "4a", 0.266, 0.6884, 0.8211]]}, "method": {"name": "r²SCAN+rVV10 supercell at one k-point, searched from several starting structures in PBEsol, corrected for its size, and set against HSE06's band edges", "program": "VASP 6.6.1, with our DFT code for the band edges and the permittivity, and pydefect 0.10.1 for the correction"}, "notes": ["The remaining notes are on the crystal's structure and ground state.", "In a crystal of molecules, the gap in r²SCAN+rVV10 was typically 35 to 45% narrower than by G₀W₀ in our tests."], "caution": "Some of these results are doubtful; see the notes after them.", "values": {"stable_charges": null, "transition_levels": null, "formation_energy_with_fermi_level_at_valence_band_top_eV": null, "formation_energy_with_fermi_level_in_mid_gap_eV": null}, "structure": {"cell": {"a": 5.166, "b": 6.993, "c": 14.673}, "sites": [["C", "4a", -0.032, 0.1717, 0.4091], ["C", "4a", 0.0591, 0.3141, 0.1106], ["C", "4a", 0.1006, 0.4845, 0.0465], ["C", "4a", 0.2381, 0.9981, 0.7973], ["C", "4a", 0.2126, 0.8164, 0.349], ["C", "4a", 0.2212, 0.177, 0.3586], ["H", "4a", 0.0952, 0.1797, 0.0747], ["H", "4a", 0.0415, -0.0048, 0.7696], ["H", "4a", 0.0295, 0.9717, 0.5123], ["H", "4a", 0.1266, 0.8196, 0.9107], ["H", "4a", 0.1449, 0.1994, 0.9039], ["H", "4a", 0.2015, 0.3204, 0.1659], ["H", "4a", 0.1328, 0.0084, 0.2383], ["H", "4a", 0.2983, 0.4927, 0.0203], ["H", "4a", 0.239, 0.6941, 0.3034], ["H", "4a", 0.266, 0.6884, 0.8211], ["O", "4a", 0.1714, 0.8121, 0.0849]], "relaxed_in": "r²SCAN+rVV10", "starting_structure": "a measured one from the Crystallography Open Database"}, "ground_state": {"method": "r²SCAN+rVV10", "program": "our DFT code", "energy_above_hull_meV_per_atom": 100, "magnetic_order": "none"}, "notes_on_the_results": {"notes": ["Charges from +3 to −1 were calculated, in a supercell of 136 atoms whose images lie 8.7 Å apart. There, at one mean-value k-point, away from Γ, VASP relaxed twelve defect structures with PBEsol, and then, with r²SCAN+rVV10, the best at each charge that the defect held. A relaxation stops, often at its first step in the second functional, once it is predicted to gain under 4 meV more in the first or 8 meV in the second, and that gain is counted. One that runs out of steps may have up to 50 meV left. The size correction (after Kumagai and Oba) uses a static permittivity of 2.8 to 3.1 by axis. Of the ten sites that H has, only three were calculated.", "The band edges are HSE06's, by our DFT code, 5.4 eV apart. Aligned by the mean electrostatic potential, HSE06's valence-band top lies 0.80 eV below r²SCAN+rVV10's, and its conduction-band bottom 0.55 eV above r²SCAN+rVV10's, whose gap is 4.05 eV with the supercell's settings. Unless it is said below, a deep level stays put while those edges move, so its depth changes by that edge's shift.", "The defect's levels aren't settled, since at a charge of +3 and +2 the whole cell rearranged. Started from the same rearrangement, the perfect supercell gains nothing that matters in PBEsol, so the rearrangement is the defect's own, and reaches too far for this cell.", "The study goes on without counting those runs of the defect, so none of the numbers below is settled. That leaves no calculated state at a charge of +3 and +2, though one there may be stable. It may lie far lower, so any formation energy below may be far too high, and any charge beyond those that were calculated is a guess. As the Fermi level rises through the gap, the defect's charge goes from +1 to 0, then −1. (+1/0) lies 1.04 eV above the valence-band top and 4.36 eV below the conduction-band bottom. (0/−1) lies 3.56 eV above the valence-band top and 1.84 eV below the conduction-band bottom.", "At a charge of +1, one H atom nearby moves 1.6 Å, to lie between two empty sites, and then has 1 C at 1.09 Å, while 5 other H atoms move 0.8 to 1.3 Å, and one C and one O have formed a bond of 1.51 Å. At a charge of 0, with one unpaired electron and 82% of the atoms' spin on one C and one O, one H atom nearby moves 1.7 Å, into the empty site (so that the vacancy is then on that atom's site), and then has 1 C at 1.09 Å. At a charge of −1, one H atom nearby moves 1.9 Å, into the empty site (so that the vacancy is then on that atom's site), and then has 1 C at 1.09 Å.", "Formation energy, not settled: 1.36 eV with the Fermi level in mid-gap (0.32 eV at the valence-band top and −0.48 eV at the conduction-band bottom), with a chemical potential, counted from the element at 0 K, of −0.32 eV for H, in equilibrium with elemental C and solid CH₄ from the Materials Project. By these energies the crystal can't form from H₂ and O₂ at 1000 K and 1 bar (−0.71 eV for H and −1.10 eV for O), so, of the growths that its competing phases allow, the one that needs the least of those gases is taken, whether or not it is the best. Where the energy is below zero, the defect would form until it had moved the Fermi level. These energies put the crystal 100 meV per atom above its competing phases of other formulas, so it is taken as level with them, which narrows the chemical potentials' range or fixes them.", "At a charge of −1 the defect can capture a hole from the valence-band top, which frees 3.56 eV. Its luminescence isn't settled, since its levels aren't, so these numbers are only for information. The atoms then move, by 3.1 amu^½ Å in mass-weighted distance, and give 0.51 eV to phonons, so the emission peaks at 3.04 eV. Of that relaxation, 0.09 eV is the correction for the cell's size, mostly for the ions' polarisation beyond it. The motion and its forces are only those within the cell. By the forces that set off that motion, the phonons' mean energy is 120 meV, and so the Huang–Rhys factor is 4.3. That makes the band 0.59 eV wide at half its height in the cold, and 0.59 eV at 300 K. The two states' parabolas cross 4.5 eV up, which is the classical barrier to capture without light. Any error in HSE06's gap passes into these energies.", "At a charge of +3 and +2 at least one starting structure didn't settle, or rearranged the whole cell, and is left out. It didn't settle on every site, so a lower one may have been missed.", "At a charge of 0 and −1 the vacancy has moved from the site that is named to a neighbouring one, which may be of another kind. Only the nearest neighbours are listed, so longer bonds may be left out.", "The remaining notes are on the crystal's structure and ground state.", "Its volume ends 8% smaller than in the measured structure from which it began. The calculation leaves out thermal and zero-point expansion."], "on_the_method": {"known_error": "This sort of defect wasn't checked systematically, but donors' levels deeper than 0.1 eV were 0.4 eV from measured ones on average, and anion vacancies' 0.6 eV; formation energies were 0.5 eV off for Schottky and Frenkel pairs, nearly all in halides, and a like calculation of neutral oxygen vacancies was 0.8 eV off."}}, "run_times": {"this_property": ["Our DFT code, r²SCAN single point, 2 runs (68 atoms): 6 s (24 k-points) and 18 s (72 k-points) on 16 vCPUs (AMD EPYC).", "Our DFT code, r²SCAN single point with band energies, 4 runs (68 atoms): from 8 s (24 k-points, bands at 8 k-points) to 30 s (36 k-points, bands at 4 k-points) on 16 vCPUs, summing to 84 s.", "Our DFT code, HSE06 single point with band energies (68 atoms, 18 k-points, bands at 1 k-point): 1.7 min on 16 vCPUs (AMD EPYC).", "Our DFT code, r²SCAN DFPT Γ-point phonons, permittivity and Born charges with their ground state (68 atoms, 24 k-points, further k-points of its own for the field's response): 2.2 min on 16 vCPUs (AMD EPYC).", "pydefect, finite-size charge corrections, 10 runs: 2 to 3 s each on 4 vCPUs (Intel Xeon), summing to 21 s.", "Its runs, timed or not, include those on the perfect crystal, and any on an element, but not those behind its hull of competing phases."]}}